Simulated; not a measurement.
{"formula": "LaEr3S6", "space_group": "P2_1/m", "property": "band gap", "method": {"name": "HSE06, without phonons or spin–orbit coupling", "program": "our DFT code", "known_error": "In our tests on six semiconductors with 4f electrons in the core, HSE06's gap was narrower than the measured one, mostly an edge of absorption, by 0.35 eV on average and by up to 0.6."}, "notes": ["Real 4f levels can lie within the gap, and absorb light below it.", "The remaining notes are on the crystal's structure and ground state.", "Er is calculated as trivalent, with its 4f electrons held in the core, so their moment and levels are left out. Its PAW file is pslibrary's, regenerated with an added f projector that was set by agreement with VASP."], "structure": {"cell": {"a": 11.032, "b": 3.982, "c": 11.298, "beta": 108.88}, "sites": [["La", "2e", 0.0515, 0.25, 0.196], ["Er", "2e", 0.1613, 0.25, 0.5883], ["Er", "2e", 0.4457, 0.25, 0.3336], ["Er", "2e", 0.6786, 0.25, 0.001], ["S", "2e", 0.1219, 0.25, 0.9634], ["S", "2e", 0.3925, 0.25, 0.556], ["S", "2e", 0.4781, 0.25, 0.1111], ["S", "2e", 0.7287, 0.25, 0.7697], ["S", "2e", 0.8011, 0.25, 0.2514], ["S", "2e", 0.9179, 0.25, 0.5909]], "relaxed_in": "r²SCAN", "starting_structure": "a calculated one from the Materials Project"}, "values": {"band_gap_eV": 1.81, "gap_type": "direct", "valence_top_at": "Γ", "conduction_bottom_at": "Γ", "least_direct_gap_eV": 1.81}, "ground_state": {"method": "r²SCAN", "program": "our DFT code", "energy_above_hull_meV_per_atom": 0, "band_gap_eV": 1.36, "magnetic_order_without_4f_moments": "none"}, "run_times": {"this_property": ["Our DFT code, HSE06 single point with band energies (20 atoms, 48 k-points, bands at 2 k-points): 6.7 min on 32 vCPUs (AMD EPYC)."]}}